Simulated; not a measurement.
{"formula": "SnSe", "space_group": "Pnma", "property": "point defect", "of": {"defect": "In on Sn's site"}, "method": {"name": "HSE06 supercell at one k-point, with the atoms held where r²SCAN+rVV10 left them after a search in PBEsol, and corrected for its size", "program": "VASP 6.6.1, with our DFT code for the band gap and the permittivities, and pydefect 0.10.1 for the correction"}, "notes": ["Charges from +1 to −1 were calculated, in a supercell of 48 atoms whose images lie 10.0 Å apart. There, at one mean-value k-point, away from Γ, VASP relaxed nine defect structures with PBEsol, and then, with r²SCAN+rVV10, the best at each charge that the defect held. A relaxation stops, often at its first step in the second functional, once it is predicted to gain under 4 meV more in the first or 8 meV in the second, and that gain is counted. One that runs out of steps may have up to 50 meV left. The size correction (after Kumagai and Oba) uses a static permittivity of 26 to 37 by axis.", "Only the nearest neighbours are listed, so longer bonds may be left out."], "caution": "Some of these results are doubtful; see the notes after them.", "values": {"host_band_gap_eV": 1.04, "stable_charges": [1, 0, -1], "transition_levels": [{"charges": "+1/0", "above_valence_band_eV": 0.34, "below_conduction_band_eV": 0.7}, {"charges": "0/-1", "above_valence_band_eV": 0.35, "below_conduction_band_eV": 0.69}]}, "structure": {"cell": {"a": 11.528, "b": 4.121, "c": 4.577}, "sites": [["Sn", "4c", 0.1179, 0.25, 0.1162], ["Se", "4c", 0.3536, 0.25, 0.0145]], "relaxed_in": "r²SCAN+rVV10", "starting_structure": "a calculated one from the Open Quantum Materials Database"}, "ground_state": {"method": "r²SCAN+rVV10", "program": "our DFT code", "energy_above_hull_meV_per_atom": 0, "magnetic_order": "none"}, "notes_on_the_results": {"notes": ["VASP then ran HSE06 on three of the defect's structures and on the perfect cell, with the atoms held. Those are the states that were stable in r²SCAN or might become so, and the hybrid hasn't tested any other charge. The valence-band top is the perfect cell's highest level, moved by r²SCAN's step from its k-point to the true top, and the gap of 1.0 eV is HSE06's by our DFT code. These values leave out spin–orbit coupling, which narrows the ground state's gap by 0.03 eV.", "As the Fermi level rises through the gap, the defect's charge goes from +1 to 0, then −1. (+1/0) lies 0.34 eV above the valence-band top and 0.70 eV below the conduction-band bottom. (0/−1) lies 0.35 eV above the valence-band top and 0.69 eV below the conduction-band bottom.", "Counting from the valence-band top, the study from r²SCAN+rVV10's energies, in the same gap, has (+1/0) at 0.26 eV; (0/−1) at 0.32 eV.", "At a charge of −1, it has 6 Se at 2.90 to 3.47 Å and 2 Sn at 3.32 to 3.49 Å, where Sn had 6 Se at 2.76 to 3.48 Å and 1 Sn at 3.57 Å. At a charge of 0, with one unpaired electron and 35% of the atoms' spin on one In, it has 3 Se at 2.75 to 2.78 Å, where Sn had 3 Se at 2.77 Å. At a charge of +1, it has 4 Se at 2.63 to 3.15 Å, where Sn had 3 Se at 2.77 Å, and lies 0.4 Å off the site.", "The charge 0 is stable by only 0.01 eV, which is within this method's error, so it may not be stable at all.", "The remaining notes are on the crystal's structure and ground state.", "The crystal's relaxation began in space group Pmc2_1 with 8 atoms in the primitive cell, and ended within 0.03 Å of the higher symmetry of space group Pnma.", "At its size, the gap in r²SCAN+rVV10 is typically 20 to 40% too narrow, by our tests, and can be under half the real one."], "on_the_method": {"known_error": "Twenty donors' levels were 0.13 eV from measured ones on average, but the eight deeper than 0.1 eV were 0.3 off and the worst 1.2."}}, "run_times": {"this_property": ["Our DFT code, r²SCAN single point, 2 runs (8 atoms): 8 s (48 k-points) and 13 s (192 k-points) on 4 vCPUs (AMD EPYC).", "Our DFT code, r²SCAN single point with band energies, 3 runs (8 atoms, 48 k-points): from 11 s (bands at 27 k-points) to 17 s (bands at 50 k-points) on 4 vCPUs (AMD EPYC), summing to 45 s.", "Our DFT code, HSE06 single point with band energies (8 atoms, 72 k-points, bands at 5 k-points): 94 s on 16 vCPUs (AMD EPYC).", "Our DFT code, r²SCAN single point with band energies (8 atoms, 96 k-points, bands at 4 k-points): 16 s on 4 vCPUs (Intel Xeon).", "Our DFT code, r²SCAN DFPT Γ-point phonons, permittivity and Born charges with their ground state (8 atoms, 100 k-points, 440-point k-mesh for the density and further k-points of its own for the field's response): 2.2 min on 16 vCPUs (AMD EPYC).", "pydefect, finite-size charge corrections, 10 runs: 2 to 3 s each on 4 vCPUs (AMD EPYC), summing to 27 s.", "Its runs, timed or not, include those on the perfect crystal, and the semilocal search for the defect's structures."]}}